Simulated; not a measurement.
{"formula": "Y3Ga5SnO14", "space_group": "P321", "property": "Pockels effect", "method": {"name": "r²SCAN perturbation theory for χ⁽²⁾, the Raman tensors, the Born charges and the vibrations at Γ, in a clamped cell at 0 K and at low optical frequency", "program": "The DFT code, with our own scripts for combining those by Veithen, Gonze and Ghosez's formula", "known_error": "In our tests of χ⁽²⁾, from which the electrons' part follows, on 17 crystals with gaps over 1.5 eV in r²SCAN, a main entry was typically 15% from the one measured with infrared light and at worst 3 times it, in NaNO₂, and small entries were far rougher."}, "notes": ["The electrons' response keeps r²SCAN's own gap, which is about 4.0 eV on its k-mesh, though a mesh can miss the band edges. The electrons' part of r doesn't rest on the vibrations, and is given for its own best directions.", "The values leave out spin–orbit coupling.", "The remaining notes are on the crystal's structure and ground state.", "The gap in r²SCAN is typically 20 to 30% too narrow, by our tests."], "values": {"largest_r_pm_per_V": null, "largest_n3r_pm_per_V": null, "largest_n3r_over_the_permittivity_along_the_field_pm_per_V": null, "largest_electrons_part_pm_per_V": 0.69, "refractive_indices_for_light_polarised": {"across c": 1.917, "along c": 1.96}}, "structure": {"cell": {"a": 7.997, "c": 5.099}, "sites": [["Y", "3e", 0.4266, 0, 0], ["Ga", "2d", "1/3", "2/3", 0.4647], ["Ga", "3f", 0.7554, 0, 0.5], ["Sn", "1a", 0, 0, 0], ["O", "2d", "1/3", "2/3", 0.8188], ["O", "6g", 0.0721, 0.2303, 0.7535], ["O", "6g", 0.1334, 0.6714, 0.2889]], "relaxed_in": "r²SCAN", "starting_structure": "a guess, made by putting other elements into another crystal's structure, and relaxing or resizing it with learned potentials"}, "ground_state": {"method": "r²SCAN", "program": "dft", "energy_above_hull_meV_per_atom": 64, "magnetic_order": "none"}, "notes_on_the_results": {"notes": ["No r is given. A vibration at Γ is imaginary, at 60i cm⁻¹, so in r²SCAN the crystal would distort, unless zero-point motion or heat holds it. The ions' response is given only at a minimum. That vibration's kinetic energy is 66% O and 32% Y. Moving the atoms along the vibration at 60i cm⁻¹ would lower the space group to P3."]}, "run_times": {"this_property": ["r²SCAN DFPT Raman tensors and χ⁽²⁾ with their ground state (23 atoms, 12 k-points, 45-point k-mesh for the density and further k-points of its own for the field's response): 3.3 min on 16 vCPUs (Intel Xeon).", "r²SCAN DFPT Γ-point phonons, permittivity and Born charges with their ground state (23 atoms, 36 k-points, further k-points of its own for the field's response): 65 s on 16 vCPUs (Intel Xeon).", "Together these used 70 vCPU-minutes."]}}